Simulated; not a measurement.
{"formula": "RbAgCoCl4", "space_group": "P2_1/m", "property": "relaxed structure and formation energy", "method": {"name": "r²SCAN+U+rVV10 (U = 2.3 eV on Co)", "program": "dft", "known_error": "On oxides and halides with a U in our tests, it missed measured formation enthalpies by 0.03 eV per atom and volumes by 2% on average. Its competing phases and elements may have used any of our builds. Put on one zero, their energies agreed within 0.13 meV per atom in nine of ten, but about one magnetic run in fifty ended in another state."}, "notes": ["A learned potential took the relaxation's first steps, and DFT finished it. No distortion of lower symmetry was looked for, except any that an order of spins or orbitals brings, so the crystal may be unstable against one.", "The hull is built from a list of measured and predicted phases of these elements, in the same method. Most of those were relaxed by a learned potential and then loosely by DFT, which in a few left the potential's cell as it was.", "The energies of the metals with a U, and of O₂, F₂ and Cl₂, each have a shift that is fitted to measured formation enthalpies.", "A label such as Cl1 counts that element's sites, in the structure's order.", "The formation energy is relative to bcc Rb, fcc Ag, Co's fitted energy and Cl₂'s fitted energy.", "Our list of phases has no other structure of this formula, so none was compared.", "In our tests on five chlorides and bromides, the gap in r²SCAN with a U was up to 1.5 eV too narrow.", "r²SCAN+U+rVV10 can choose the wrong magnetic order, or give one to a crystal that really has none."], "caution": "Some of these results are doubtful; see the notes after them.", "values": {"formation_energy_eV_per_atom": -1.257, "energy_above_hull_meV_per_atom": 39, "band_gap_eV": 3.01, "gap_is_direct": true, "least_direct_gap_eV": 3.01, "density_g_per_cm3": 3.63, "volume_Å3_per_atom": 25.79, "magnetic_order": "antiferromagnetic", "kind_of_order_is_decided_in_this_method": true, "net_moment_μB_per_formula_unit": 0.0, "dimensions_of_bonding": 3, "is_polar": false, "nearest_neighbours_Å": {"Co–Cl": 2.25, "Ag–Cl": 2.55, "Rb–Cl": 3.19}, "neighbours": {"Rb": "9 Cl at 3.19 to 3.59 Å", "Ag": "5 Cl (1 at 2.55, 2 at 2.70 and 2 at 2.82 Å) and 1 Co at 3.04 Å", "Co": "4 Cl (1 at 2.25, 1 at 2.26 and 2 at 2.29 Å) and 1 Ag at 3.04 Å [CoCl₄ tetrahedron, angles 100 to 115°]", "Cl1": "1 Co at 2.26 Å and 4 Rb (1 at 3.29, 2 at 3.53 and 1 at 3.59 Å)", "Cl2": "1 Co at 2.25 Å, 1 Ag at 2.55 Å (Co–Cl–Ag 97°) and 1 Rb at 3.19 Å", "Cl3": "1 Co at 2.29 Å, 2 Ag at 2.70 and 2.82 Å and 2 Rb at 3.46 and 3.50 Å"}, "shortest_distances_of_other_pairs_Å": {"Rb–Co": 3.74}, "lowest_mixture_of_other_formulas": [{"formula": "RbCoCl3", "space_group": "P6_3/mmc", "share_of_atoms": 0.714, "formation_energy_eV_per_atom": -1.568, "structure_is_from": "the Materials Project"}, {"formula": "AgCl", "space_group": "Fm-3m", "share_of_atoms": 0.286, "formation_energy_eV_per_atom": -0.617, "structure_is_from": "the Materials Project"}], "energy_above_that_mixture_meV_per_atom": 39}, "structure": {"cell": {"a": 6.139, "b": 6.967, "c": 8.864, "beta": 107.78}, "sites": [["Rb", "2e", 0.241, 0.25, 0.4308], ["Ag", "2e", 0.32, 0.25, 0.9691], ["Co", "2e", 0.704, 0.25, 0.8196], ["Cl", "2e", 0.8488, 0.25, 0.6138], ["Cl", "2e", 0.9654, 0.25, 0.0616], ["Cl", "4f", 0.4526, -0.0014, 0.7817]], "relaxed_in": "r²SCAN+U+rVV10 (U = 2.3 eV on Co)", "before_relaxation": {"source": "a calculated one from the Alexandria database", "space_group": "P2_1/m", "cell": {"a": 6.294, "b": 7.351, "c": 9, "beta": 106.63}, "sites": [["Rb", "2e", 0.2282, 0.25, 0.4209], ["Ag", "2e", 0.3478, 0.25, 0.9819], ["Co", "2e", 0.701, 0.25, 0.8112], ["Cl", "2e", 0.8241, 0.25, 0.6], ["Cl", "2e", 0.9691, 0.25, 0.0374], ["Cl", "4f", 0.4645, 0.009, 0.7863]]}}, "notes_on_the_results": {"notes": ["Through its 5 Cl, Ag shares edges with 2 Ag and 1 Co, and corners with 3 Co. Through its 4 Cl, Co shares an edge with 1 Ag, and corners with 3 Ag. That count leaves out Rb.", "Occupations of the d shells' natural orbitals, out of 1 for each spin, with U = 2.3 eV on Co: Co, majority 1.00 × 4, 0.99 and minority 0.99 × 2, 0.12, 0.11 × 2.", "The electrons with a U may settle in several states, and this is the lowest that a search found in this cell.", "The band gap is direct, at the zone-boundary point k = (0.5, 0, −0.5). The valence bands are as high at the zone-boundary point k = (0, 0, 0.5), to within 0.01 eV. Here k is in the reciprocal axes of the conventional cell."]}, "run_times": {"relaxation_and_ground_state": ["The learned potential PET-OMat, first guess at the structure, which DFT may not use (14 atoms): 8 s on 4 vCPUs (AMD EPYC).", "r²SCAN+U+rVV10 single point, 10 runs (14 atoms): from 15 s (24 k-points, light settings) to 53 s (24 k-points, spin-polarised) on 4 vCPUs (Intel Xeon), summing to 4.7 min.", "r²SCAN+U+rVV10 single point, 10 runs (spin-polarised): from 7 s (28 atoms, 12 k-points, light settings) to 55 s (14 atoms, 120 k-points) on 16 vCPUs, summing to 3.5 min.", "r²SCAN+U+rVV10 search for the lowest filling of the orbitals, 2 runs (14 atoms, spin-polarised, light settings): 63 s (12 k-points) and 2.3 min (6 k-points) on 4 vCPUs (Intel Xeon).", "r²SCAN+U+rVV10 relaxation (14 atoms, 24 k-points, spin-polarised, 6 steps): 12 s on 16 vCPUs (AMD EPYC).", "r²SCAN+U+rVV10 single point with band energies, 3 runs (14 atoms, 120 k-points, spin-polarised): from 21 s (bands at 59 k-points) to 52 s (bands at 85 k-points) on 16 vCPUs, summing to 2.0 min.", "Together these used 2.1 vCPU-hours."]}}